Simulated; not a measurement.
{"formula": "MgAu(SeO3)2", "space_group": "C2/m", "property": "magnetic ordering temperature, exchange couplings and magnons", "method": {"name": "r²SCAN fit to collinear orders' energies, with a classical Monte Carlo", "program": "The DFT code and UppASD 6.0.2", "known_error": "On insulators in our tests, it came within a quarter of the measured ordering temperature for 8 of 17, and was mostly too high."}, "notes": ["The couplings are from the energies of collinear orders, with the relaxed crystal held. 20 runs were made, in cells of up to 40 atoms. The k-meshes have 18 to 36 points.", "The Curie–Weiss temperature is much rougher than an ordering temperature, and can have the wrong sign where couplings compete.", "A coupling's neighbours are the number of such pairs that an atom of its first site has, on average.", "With the same couplings, quantum spins S would have mean-field and Curie–Weiss temperatures (S + 1)/S times as large as these classical ones.", "The values leave out spin–orbit coupling.", "The remaining notes are on the crystal's structure and ground state.", "r²SCAN can choose the wrong magnetic order, or give one to a crystal that really has none."], "caution": "Some of these results are doubtful; see the notes after them.", "values": {"neel_temperature_K": 50, "mean_field_temperature_K": 190, "curie_weiss_temperature_K": -195, "model_keeps_the_order": true, "magnon_bandwidth_meV": 99, "fastest_magnon_speed_km_per_s": 77, "mean_spins_with_what_they_induce_μB": {"Au": 1.0}, "chief_couplings": [{"pair": "Au–Au", "distance_Å": 5.0, "neighbours": 4, "spins": "half opposed", "J_meV": -0.13}, {"pair": "Au–Au", "distance_Å": 5.43, "neighbours": 2, "spins": "opposed", "J_meV": -22.3}, {"pair": "Au–Au", "distance_Å": 6.55, "neighbours": 2, "spins": "opposed", "J_meV": -2.4}, {"pair": "Au–Au", "distance_Å": 8.51, "neighbours": 4, "spins": "parallel", "J_meV": -0.09}]}, "structure": {"cell": {"a": 8.398, "b": 5.426, "c": 6.55, "beta": 95.06}, "sites": [["Mg", "2a", 0, 0, 0], ["Au", "2c", 0, 0, 0.5], ["Se", "4i", 0.3512, 0, 0.2734], ["O", "4i", 0.2414, 0, 0.0545], ["O", "8j", 0.0164, 0.2557, 0.7536]], "relaxed_in": "r²SCAN", "starting_structure": "a calculated one from the Open Quantum Materials Database"}, "ground_state": {"method": "r²SCAN", "program": "dft", "energy_above_hull_meV_per_atom": 103, "magnetic_order": "antiferromagnetic"}, "notes_on_the_results": {"notes": ["They are fitted to E = −Σ J e·e over pairs of unit vectors, so a positive J favours parallel spins. There are 7 couplings, out to 8.5 Å, which take in those of longer bonds. Of the couplings, 3 are too small to tell from none, and taken as none. The fit misses the energies by 0.04 meV per spin, where those energies span 50 meV per spin.", "All of one atom's couplings add up to: Au +49.1 meV. In such a sum each counts as positive where it favours this order. In the model, parallel spins lie 50 meV per spin above this order, with the structure held.", "In the model this order is stable against every small turn, so no spiral, canting or other order lies lower.", "In one direction its order has next to no stiffness, since its layers or chains are hardly coupled or since couplings cancel, and a lone layer or chain of such spins never quite orders. So the Monte Carlo's figure is only an estimate: the temperature at which the order spreads across the finite sample that was simulated, or across one of its layers. Whether and where the real crystal orders would depend on its anisotropy and on quantum fluctuations, which are left out.", "The magnons are from linear spin-wave theory without anisotropy. The long waves' speed in the slowest direction couldn't be settled.", "The remaining notes are on the crystal's structure and ground state.", "Without a U, the gap in r²SCAN of a compound with moments on an open d shell can be several times too narrow."]}, "run_times": {"this_property": ["r²SCAN single point, 14 runs (spin-polarised): from 6 s (20 atoms, 36 k-points) to 26 s (40 atoms, 18 k-points) on 16 vCPUs (AMD EPYC), summing to 3.0 min.", "r²SCAN single point, 6 runs (20 atoms, spin-polarised): from 12 s (30 k-points) to 20 s (36 k-points) on 4 vCPUs (AMD EPYC), summing to 95 s.", "UppASD, classical Heisenberg Monte Carlo temperature scan with the model's ground state and spin waves (2 spins and 12 couplings per cell, supercells of some thousands of spins): 24 s on 16 vCPUs (Intel Xeon).", "Together these used 60 vCPU-minutes."]}}